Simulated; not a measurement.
{"formula": "Bi3(TeO6)(BO3)", "space_group": "P6_3", "property": "relaxed structure and ground state", "method": {"name": "r²SCAN+D3", "program": "dft", "in_general": "The crystal is relaxed with density functional theory in a plane-wave PAW code, using r²SCAN+D3, with spin. That is r²SCAN, a meta-GGA functional, with the D3(BJ) correction for dispersion forces. DFT starts from a learned potential's guess (PET-MAD or PET-OMat) where that lies near the starting structure, and from the starting structure too where the guess goes far. A few collinear magnetic orders are tried wherever a moment survives, and the relaxation keeps the starting symmetry unless such an order lowers it. All this is at 0 K, for perfectly ordered crystals, without zero-point energy, spin–orbit coupling or a Hubbard U. D3 adds an attraction between pairs of atoms, whose strength goes by their elements and their numbers of neighbours. It is used with Becke–Johnson damping and without its three-body term. D4 has one, but its pair terms differ too, since they depend on charges and have other fitted numbers. In the binding between layers, chains or molecules, that difference outweighed the triples in about half of 38 crystals that we compared. For some elements the pairs' strength can change abruptly with the number of neighbours, which put steps of up to 75 meV per atom in the energies of their measured crystals as we scaled the cells. Such steps turned up with Cr, Mn, Fe, Co, Ni, Ge, Mo, Tc, Ru, Pd, In, Sn, W, Re, Tl and Pb, though seldom with some of them.", "caveats": ["Spin–orbit coupling, which is left out, may narrow this gap. In our tests on 266 insulators with bismuth, pooled over methods from PBE and r²SCAN to hybrids and G₀W₀, it took 0.45 eV off the gap in the median, and up to 1.7."]}, "values": {"volume_Å3_per_atom": 13.84, "density_g_per_cm3": 7.8, "formation_energy_eV_per_atom": -1.59, "band_gap_eV": 3.33, "least_direct_gap_eV": 3.42, "magnetic_order": "none"}, "structure": {"cell": {"a": 8.757, "c": 5.833}, "sites": [["Bi", "6c", 0.0517, 0.3476, 0], ["B", "2a", 0, 0, 0.1843], ["Te", "2b", "1/3", "2/3", 0.5295], ["O", "6c", 0.077, 0.1803, 0.6782], ["O", "6c", 0.1246, 0.5849, 0.7199], ["O", "6c", 0.2137, 0.7536, 0.3404]], "relaxed_in": "r²SCAN+D3", "starting_structure": "a measured one from the Crystallography Open Database", "before_relaxation": {"space_group": "P6_3", "cell": {"a": 8.751, "c": 5.898}, "sites": [["Bi", "6c", 0.0479, 0.3462, 0], ["B", "2a", 0, 0, 0.1819], ["Te", "2b", "1/3", "2/3", 0.5256], ["O", "6c", 0.0804, 0.1813, 0.6736], ["O", "6c", 0.126, 0.5853, 0.7111], ["O", "6c", 0.2135, 0.7536, 0.339]]}}, "measured": ["Measured at an unlisted temperature: a = 8.751 Å and c = 5.898 Å (Xia et al., Journal of the American Chemical Society, 2016; COD 4125285). The relaxed volume is 1.0% smaller. In the measured cell, the relaxed fractional coordinates put every atom within 0.04 Å of its measured place."], "notes_on_the_results": {"notes": ["Relaxed Bi₃(TeO₆)(BO₃): space group P6_3, 28 atoms in the primitive cell, 13.84 Å³ per atom, 7.80 g/cm³", "Neighbours: Bi has 6 O at 2.24 to 2.48 Å. B has 3 O at 1.37 Å. Te has 6 O (3 at 1.92 and 3 at 1.94 Å) [TeO₆ octahedron, angles 83 to 97°]. O1 has 1 B at 1.37 Å and 2 Bi at 2.31 and 2.46 Å. O2 has 1 Te at 1.94 Å and 2 Bi at 2.30 and 2.46 Å. O3 has 1 Te at 1.92 Å and 2 Bi at 2.24 and 2.48 Å.", "Formation energy: −1.590 eV per atom, from rhombohedral Bi (space group R-3m), α-rhombohedral B (space group R-3m), trigonal Te (space group P3_121) and O₂ molecules.", "Magnetism: no moments survive from a start with parallel spins.", "Band gap (r²SCAN+D3): 3.33 eV, indirect, from a point near k = (0, 0, 0.16) to Γ. At their nearest, the two edges' k-points lie 0.17 Å⁻¹ apart. The least direct gap is 3.42 eV, at a point near k = (0, 0, 0.1). Spin–orbit coupling, which is left out, may narrow this gap. In our tests on 266 insulators with bismuth, pooled over methods from PBE and r²SCAN to hybrids and G₀W₀, it took 0.45 eV off the gap in the median, and up to 1.7. Here k is in the reciprocal axes of the conventional cell."]}, "run_times": {"this_calculation": ["r²SCAN+D3 single point (28 atoms, 36 k-points, spin-polarised): 28 s on 4 vCPUs (Intel Xeon).", "r²SCAN+D3 single point (28 atoms, 175 k-points): 12 s on 16 vCPUs (AMD EPYC).", "r²SCAN+D3 relaxation (28 atoms, 36 k-points, 7 steps): 37 s on 16 vCPUs (Intel Xeon).", "r²SCAN+D3 single point with band energies (28 atoms, 36 k-points, bands at 53 k-points): 18 s on 16 vCPUs (AMD EPYC).", "r²SCAN+D3 single point with band energies (28 atoms, 36 k-points, bands at 10 k-points): 25 s on 4 vCPUs (Intel Xeon).", "s-dftd3, D3 dispersion energies at several volumes (28 atoms): 1 s on 4 vCPUs (AMD EPYC).", "Together these used 21 vCPU-minutes."]}}